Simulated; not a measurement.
{"material": "amorphous SiO₂/largely crystalline HfO₂ with an oxide layer of 75% P and 25% Pr", "family": "dipole layers between amorphous silica and largely crystalline hafnia", "design": {"dopant": "P", "codopant": "Pr", "share": 25}, "added_cations_1e14_per_cm2": {"P": 5.44, "Pr": 1.81}, "method": "Learned potentials made this structure. NEP89 quenched the two films, and PET-MAD relaxed them, and then, with every mass set to 25 u, melted the middle of the stack at 5000 K, held it at 3200 K for 4.5 ps, cooled it to 1400 K in 9 ps and then to 100 K, and relaxed it. r²SCAN in our DFT code at 500 eV (PAW, Γ point, dipole correction) then relaxed it for up to 12 steps, towards 0.12 eV/Å. Atoms tagged 0 stayed where the potentials put them, and those tagged 2 moved as one body. The undoped stacks' and crystalline oxides' values were calculated beforehand in our DFT code, with the same PAW files. A threshold shift is the vacuum step of a blank, which is the same stack with a layer of HfO₂, less this stack's. The learned potential is poor for open 4f shells, so it melted La in place of Pr, and only the DFT relaxation tells the two apart. There Pr is trivalent, with its 4f electrons held in the core, so their levels are left out of the gap. In trials with P alone, no chain of bonds joined the silica to the hafnia in 3 of 16 cells. The shift of such a cell is that of two separate faces with the oxide between them, and not of a bonded gate stack.", "check_against_measurements": "This method missed its check: for six elements, differences between mean shifts were 0.32 V off, where 0.25 was allowed and predicting no change gives 0.44. That supports a large change's direction, and not its size. The other quantities are unchecked. No measured shift was compared for P. No measured shift was compared for Pr.", "limits": "There is no silicon channel, gate metal or fixed charge, and the layer was put at the interface by hand. The potentials have no explicit long-range electrostatics. PET-MAD's energies favour large dipoles more than r²SCAN's do, so it probably exaggerates differences between layers. The slab's free faces can set its gap. The melt's height is fixed by an assumed volume for each oxide, which the added thickness mostly repeats.", "note": "This is one small glass. Its step scatters from glass to glass by 0.6 to 1.2 V, depending on the layer, so only the mean of many is a prediction. A state's shares are as our DFT code divides it among the atoms, and another division would give other shares.", "caution": "Some of these results are doubtful; see the notes after them.", "zero_of_the_shifts": "The blank only adds HfO₂ to HfO₂, which should shift nothing, yet its vacuum step lies 0.26 ± 0.05 V from that of the stack with no layer, for an unknown cause. So the zero of these shifts is unsure by about that much, and those from the blank were mostly more negative than the measured ones.", "threshold_shift_of_all_cells_V": {"mean": -0.481, "standard_error": 0.098, "cells": 127, "mean_from_the_stack_with_no_layer": -0.208}, "r2SCAN": {"vacuum_step_hafnia_less_silica_eV": -1.098, "slab_gap_eV": 4.041, "highest_filled_state_shares": {"Si": 0.0, "O": 0.96, "Hf": 0.02, "P": 0.01, "Pr": 0.01}, "lowest_empty_state_shares": {"Si": 0.0, "O": 0.42, "Hf": 0.58, "P": 0.0, "Pr": 0.0}, "threshold_shift_V": -0.41, "largest_force_left_eV_per_angstrom": 0.08, "dopants": {"P": {"effective_coordination_number": 3.94, "oxygen_bond_angstrom": 1.537, "share_of_its_oxygens_on_Si": 0.09, "share_of_its_oxygens_on_Hf": 0.65}, "Pr": {"effective_coordination_number": 4.76, "oxygen_bond_angstrom": 2.393, "share_of_its_oxygens_on_Si": 0.27, "share_of_its_oxygens_on_Hf": 0.27}}, "Si_O_Si_bridges": 45, "oxygens_on_one_Si": 6, "O_O_bonds": 0}, "structure_from_the_learned_potentials": {"cell_angstrom": [10.5, 10.5, 30.0], "elements": "Si O O O O O O Si O Si O O Si O Si Si O O O O O O O Si O Si Si Si O Si O O Si O Si O O O Si Si O O O O O O Si Si O O O O O O Si Si O O O O O Si Si O O O O Si O Si O Si O Hf Hf O Hf Hf Hf O O Hf Hf O O Hf Hf O Hf O O O O O O O Hf O Hf Hf O O O Hf O O O O O O Hf O O Hf O O O Hf O O O Hf O O O Hf O Hf O O O O O O O Hf Hf O Hf Hf O O O O O P O P O O O O O O P O Pr O O P O P O O O O P O Pr O", "tags": "00010101010100010110011010101001110000010110100111100011001011001011111012222121222122121121212221111221221122111111122222211221112121211221211111111111111111111111111111", "positions_angstrom": [[4.192, 7.309, 6.169], [10.113, 2.678, 6.845], [5.676, 0.878, 5.047], [5.733, 4.073, 11.606], [7.445, 2.252, 6.553], [3.87, 8.114, 12.108], [2.158, 2.069, 6.324], [6.547, 8.28, 11.381], [2.629, 6.923, 5.942], [9.403, 3.555, 12.387], [1.363, 6.406, 8.27], [2.222, 7.826, 10.285], [7.486, 5.762, 8.504], [6.693, 7.176, 8.391], [5.198, 10.013, 5.866], [8.762, 1.42, 10.328], [8.448, 8.192, 6.303], [7.506, 5.229, 10.006], [8.144, 8.347, 11.007], [10.499, 6.681, 5.902], [5.989, 3.708, 5.18], [3.607, 3.142, 10.301], [10.379, 8.344, 9.465], [3.377, 1.341, 7.12], [8.755, 10.32, 14.441], [1.363, 6.176, 6.642], [8.288, 1.347, 14.22], [5.959, 2.256, 5.93], [6.237, 9.597, 12.305], [1.162, 3.162, 7.006], [6.44, 9.789, 6.888], [8.169, 4.632, 12.432], [0.893, 7.115, 9.631], [9.62, 0.061, 10.66], [8.837, 1.728, 7.15], [5.156, 6.067, 5.81], [8.263, 9.516, 8.706], [6.666, 4.734, 7.55], [5.213, 7.354, 9.008], [0.993, 5.718, 12.186], [4.788, 8.552, 5.263], [4.863, 1.405, 11.807], [4.408, 6.327, 9.998], [4.737, 2.256, 7.03], [7.265, 1.126, 10.879], [1.644, 3.34, 8.561], [6.424, 5.077, 5.956], [6.323, 0.707, 12.115], [5.39, 5.69, 16.514], [1.706, 1.465, 10.853], [0.324, 4.307, 12.576], [8.926, 6.031, 7.82], [8.643, 1.626, 8.758], [3.774, 10.405, 6.536], [4.49, 3.03, 11.643], [6.933, 5.187, 11.533], [4.245, 7.67, 7.767], [7.83, 5.786, 5.455], [5.591, 8.548, 10.073], [1.404, 4.589, 6.319], [2.586, 5.701, 11.818], [9.103, 9.16, 10.002], [8.938, 6.659, 6.31], [8.978, 0.225, 6.538], [9.28, 2.422, 13.531], [2.813, 1.052, 8.617], [0.282, 6.132, 10.763], [2.357, 2.28, 9.644], [9.37, 2.758, 10.975], [3.39, 6.953, 11.149], [6.451, 6.713, 11.932], [8.029, 9.513, 7.096], [7.9, 3.767, 18.636], [9.54, 1.516, 24.526], [4.292, 9.349, 23.425], [0.793, 7.91, 24.949], [6.04, 1.514, 24.526], [3.644, 2.565, 17.495], [9.54, 6.765, 24.525], [4.335, 8.36, 21.169], [2.542, 8.233, 23.132], [7.789, 9.352, 23.428], [2.541, 6.762, 24.522], [4.393, 1.285, 20.911], [0.787, 5.47, 24.892], [0.791, 4.099, 23.423], [10.35, 7.963, 17.588], [7.786, 5.472, 24.898], [2.38, 8.196, 20.308], [0.242, 1.676, 20.536], [7.792, 2.664, 24.952], [9.336, 1.568, 18.212], [6.041, 2.985, 23.137], [4.38, 0.692, 17.455], [7.792, 7.913, 24.953], [4.29, 7.91, 24.951], [7.789, 4.102, 23.426], [0.083, 10.063, 17.034], [8.591, 10.154, 16.43], [6.153, 0.264, 20.786], [9.887, 9.357, 19.368], [2.541, 2.982, 23.131], [4.288, 2.661, 24.951], [5.592, 6.729, 21.22], [7.786, 0.223, 24.901], [9.529, 0.263, 22.941], [8.496, 8.34, 17.067], [1.811, 8.156, 18.427], [0.793, 2.661, 24.95], [2.536, 0.258, 22.94], [2.481, 1.578, 20.818], [6.012, 6.114, 19.436], [5.571, 3.2, 16.971], [8.841, 3.223, 16.974], [0.716, 6.783, 13.369], [1.108, 9.226, 13.403], [7.483, 1.576, 20.536], [0.791, 9.349, 23.424], [9.539, 8.237, 23.137], [6.036, 0.262, 22.941], [0.787, 0.22, 24.893], [4.29, 4.1, 23.424], [2.537, 5.508, 22.939], [7.706, 9.428, 21.34], [7.506, 4.435, 15.953], [6.041, 6.762, 24.525], [6.035, 5.511, 22.939], [9.26, 8.154, 20.818], [2.251, 3.738, 20.67], [9.394, 6.814, 19.24], [4.291, 0.219, 24.896], [2.979, 6.074, 19.774], [6.042, 8.235, 23.137], [2.216, 1.709, 18.718], [9.528, 5.512, 22.94], [7.881, 5.531, 19.639], [9.002, 2.622, 20.087], [9.54, 2.986, 23.137], [2.541, 1.513, 24.524], [0.52, 0.435, 18.807], [4.29, 5.468, 24.895], [4.104, 3.881, 19.031], [8.224, 4.2, 21.136], [4.454, 4.816, 21.299], [3.636, 3.313, 13.019], [1.094, 7.998, 14.343], [8.172, 1.773, 15.788], [0.763, 4.563, 17.28], [0.024, 3.91, 16.075], [0.027, 8.001, 15.416], [7.63, 6.867, 21.231], [5.818, 9.908, 19.038], [0.722, 8.107, 21.376], [2.032, 10.184, 20.227], [3.792, 3.818, 14.491], [2.233, 4.184, 17.316], [2.46, 9.98, 11.76], [3.402, 2.663, 15.42], [0.74, 6.088, 17.144], [5.331, 9.98, 17.558], [6.859, 1.408, 13.459], [5.989, 4.38, 16.101], [2.466, 7.806, 14.961], [6.57, 10.281, 16.714], [4.626, 8.694, 17.207], [3.105, 5.101, 14.76], [3.391, 4.632, 20.156], [5.392, 4.014, 14.629], [3.329, 6.761, 16.828], [10.406, 4.073, 18.464]]}, "structure_after_r2SCAN": {"cell_angstrom": [10.5, 10.5, 30.0], "elements": "Si O O O O O O Si O Si O O Si O Si Si O O O O O O O Si O Si Si Si O Si O O Si O Si O O O Si Si O O O O O O Si Si O O O O O O Si Si O O O O O Si Si O O O O Si O Si O Si O Hf Hf O Hf Hf Hf O O Hf Hf O O Hf Hf O Hf O O O O O O O Hf O Hf Hf O O O Hf O O O O O O Hf O O Hf O O O Hf O O O Hf O O O Hf O Hf O O O O O O O Hf Hf O Hf Hf O O O O O P O P O O O O O O P O Pr O O P O P O O O O P O Pr O", "tags": "00010101010100010110011010101001110000010110100111100011001011001011111012222121222122121121212221111221221122111111122222211221112121211221211111111111111111111111111111", "positions_angstrom": [[4.192, 7.309, 6.169], [10.113, 2.678, 6.845], [5.676, 0.878, 5.047], [5.755, 4.064, 11.591], [7.445, 2.252, 6.553], [3.922, 8.109, 12.09], [2.158, 2.069, 6.324], [6.545, 8.281, 11.38], [2.629, 6.923, 5.942], [9.424, 3.565, 12.357], [1.363, 6.406, 8.27], [2.235, 7.838, 10.292], [7.486, 5.762, 8.504], [6.693, 7.176, 8.391], [5.198, 10.013, 5.866], [8.775, 1.43, 10.327], [8.448, 8.192, 6.303], [7.517, 5.224, 10.0], [8.143, 8.356, 11.006], [10.499, 6.681, 5.902], [5.989, 3.708, 5.18], [3.632, 3.143, 10.273], [10.381, 8.346, 9.462], [3.377, 1.341, 7.12], [8.763, 10.357, 14.424], [1.363, 6.176, 6.642], [8.288, 1.377, 14.195], [5.959, 2.256, 5.93], [6.244, 9.607, 12.298], [1.162, 3.162, 7.006], [6.44, 9.789, 6.888], [8.19, 4.637, 12.421], [0.904, 7.128, 9.632], [9.622, 0.067, 10.654], [8.837, 1.728, 7.15], [5.156, 6.067, 5.81], [8.263, 9.516, 8.706], [6.666, 4.734, 7.55], [5.213, 7.354, 9.008], [1.011, 5.717, 12.176], [4.788, 8.552, 5.263], [4.864, 1.404, 11.792], [4.412, 6.323, 9.989], [4.737, 2.256, 7.03], [7.28, 1.147, 10.888], [1.644, 3.34, 8.561], [6.424, 5.077, 5.956], [6.33, 0.715, 12.113], [5.396, 5.74, 16.467], [1.722, 1.48, 10.853], [0.348, 4.305, 12.563], [8.926, 6.031, 7.82], [8.643, 1.626, 8.758], [3.774, 10.405, 6.536], [4.504, 3.036, 11.623], [6.95, 5.185, 11.528], [4.245, 7.67, 7.767], [7.83, 5.786, 5.455], [5.601, 8.557, 10.058], [1.404, 4.589, 6.319], [2.604, 5.706, 11.815], [9.104, 9.164, 10.003], [8.938, 6.659, 6.31], [8.978, 0.225, 6.538], [9.293, 2.419, 13.486], [2.813, 1.052, 8.617], [0.302, 6.134, 10.754], [2.366, 2.284, 9.642], [9.392, 2.779, 10.941], [3.407, 6.955, 11.146], [6.463, 6.71, 11.92], [8.029, 9.513, 7.096], [7.946, 3.872, 18.566], [9.516, 1.577, 24.472], [4.268, 9.411, 23.371], [0.77, 7.972, 24.895], [6.017, 1.576, 24.472], [3.668, 2.611, 17.463], [9.516, 6.827, 24.47], [4.321, 8.443, 21.126], [2.518, 8.294, 23.078], [7.766, 9.414, 23.374], [2.518, 6.824, 24.468], [4.368, 1.324, 20.853], [0.764, 5.531, 24.837], [0.767, 4.16, 23.369], [10.367, 8.007, 17.532], [7.762, 5.533, 24.844], [2.368, 8.269, 20.254], [0.222, 1.758, 20.471], [7.768, 2.726, 24.898], [9.332, 1.636, 18.143], [6.018, 3.046, 23.082], [4.394, 0.735, 17.425], [7.768, 7.975, 24.898], [4.267, 7.972, 24.896], [7.766, 4.163, 23.372], [0.088, 10.116, 16.992], [8.592, 10.214, 16.413], [6.128, 0.296, 20.725], [9.864, 9.432, 19.321], [2.517, 3.044, 23.077], [4.265, 2.723, 24.896], [5.592, 6.81, 21.176], [7.762, 0.284, 24.846], [9.505, 0.324, 22.887], [8.519, 8.387, 17.013], [1.813, 8.229, 18.377], [0.77, 2.722, 24.896], [2.513, 0.32, 22.886], [2.461, 1.641, 20.784], [6.014, 6.202, 19.4], [5.592, 3.258, 16.936], [8.868, 3.297, 16.906], [0.721, 6.781, 13.356], [1.105, 9.221, 13.315], [7.428, 1.622, 20.409], [0.768, 9.41, 23.37], [9.516, 8.298, 23.083], [6.012, 0.323, 22.886], [0.764, 0.281, 24.839], [4.267, 4.161, 23.369], [2.514, 5.569, 22.885], [7.677, 9.485, 21.285], [7.515, 4.488, 15.889], [6.018, 6.824, 24.471], [6.011, 5.572, 22.884], [9.248, 8.224, 20.76], [2.252, 3.808, 20.61], [9.394, 6.873, 19.195], [4.268, 0.281, 24.842], [2.978, 6.13, 19.686], [6.018, 8.297, 23.083], [2.224, 1.758, 18.666], [9.505, 5.573, 22.885], [7.874, 5.604, 19.608], [8.966, 2.672, 20.018], [9.517, 3.048, 23.083], [2.517, 1.574, 24.469], [0.524, 0.495, 18.758], [4.267, 5.53, 24.841], [4.125, 3.926, 18.999], [8.189, 4.239, 21.082], [4.434, 4.906, 21.25], [3.645, 3.34, 12.99], [1.121, 8.017, 14.284], [8.176, 1.834, 15.75], [0.805, 4.619, 17.209], [0.06, 3.974, 16.002], [0.075, 8.06, 15.374], [7.63, 6.92, 21.207], [5.813, 9.913, 18.985], [0.707, 8.174, 21.313], [1.998, 10.247, 20.201], [3.803, 3.843, 14.462], [2.272, 4.23, 17.257], [2.513, 9.988, 11.76], [3.427, 2.679, 15.384], [0.807, 6.146, 17.078], [5.326, 10.009, 17.509], [6.847, 1.427, 13.458], [5.999, 4.434, 16.055], [2.506, 7.848, 14.868], [6.565, 10.312, 16.665], [4.604, 8.74, 17.138], [3.106, 5.122, 14.734], [3.393, 4.697, 20.095], [5.399, 4.055, 14.589], [3.329, 6.806, 16.738], [10.446, 4.139, 18.389]]}, "notes_on_the_results": {"known_limit": "Where our DFT code holds a lanthanide's 4f shell in the core, it uses pslibrary's PAW files with an added f projector. That projector was set by agreement with VASP, so a repeat in VASP isn't wholly independent. "}, "run_times": ["melt and quench of 2 cells with the learned potential PET-MAD, 64 runs (170 atoms): 2,153 to 7,219 s each on 4 vCPUs (AMD EPYC, Intel Xeon).", "r²SCAN relaxation in our DFT code, 128 runs (170 atoms): 154 to 1,458 s each on 16 vCPUs (AMD EPYC, Intel Xeon).", "HSE06 single point in our DFT code, 4 runs (170 atoms): 589 to 889 s each on 16 vCPUs (AMD EPYC, Intel Xeon)."]}